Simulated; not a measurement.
{"material": "amorphous SiO₂/largely crystalline HfO₂ with an oxide layer of 50% Al and 50% Ta, at 10.9×10¹⁴ cations/cm²", "family": "thinner and thicker dipole layers between amorphous silica and largely crystalline hafnia", "design": {"dopant": "Ta", "codopant": "Al", "share": 50, "cations": 12}, "added_cations_1e14_per_cm2": {"Al": 5.44, "Ta": 5.44}, "method": "Learned potentials made this structure. NEP89 quenched the two films, and PET-MAD relaxed them, and then, with every mass set to 25 u, melted the middle of the stack at 5000 K, held it at 3200 K for 4.5 ps, cooled it to 1400 K in 9 ps and then to 100 K, and relaxed it. r²SCAN at 500 eV (PAW, Γ point, dipole correction) then relaxed it for up to 12 steps, towards 0.12 eV/Å. Atoms tagged 0 stayed where the potentials put them, and those tagged 2 moved as one body. The undoped stacks' and crystalline oxides' values were calculated beforehand in the DFT code, with the same PAW files. A threshold shift is the vacuum step of a blank, which is the same stack with a layer of HfO₂, less this stack's. The blank's layer has as many cations as this one. What HSE06 adds to the blank is taken from a blank with eight. No cell was tested for whether bonds still join the silica to the hafnia.", "check_against_measurements": "At this dose the method failed its check. With La, Al and Y, mean shifts from the blank were 0.37 V off, where predicting no shift gives 0.29, though the three came out in the measured order. From the stack with no layer, which wasn't the check's zero, they were 0.20 V off. The measured values were interpolated or scaled from other doses, and the other elements and quantities are unchecked at this one. Measured with Al alone, in other stacks: +40 mV for each 10¹⁴/cm² (Suarez-Segovia et al., IEEE Electron Device Letters), and +0.12 V for 0.56 nm of its oxide (Zheng et al., IEEE Transactions on Electron Devices, 2022). Measured with Ta alone, in other stacks: about +0.1 V from a cap of unknown dose (Sato et al., VLSI Symposium 2008).", "limits": "There is no silicon channel, gate metal or fixed charge, and the layer was put at the interface by hand. The potentials have no explicit long-range electrostatics. PET-MAD's energies favour large dipoles more than r²SCAN's do, so it probably exaggerates differences between layers. The slab's free faces can set its gap. The melt's height is fixed by an assumed volume for each oxide, which the added thickness mostly repeats.", "note": "This is one small glass. Its step scatters from glass to glass by 0.6 to 1.2 V, depending on the layer, so only the mean of many is a prediction. A state's shares are as the DFT code divides it among the atoms, and another division would give other shares.", "zero_of_the_shifts": "The blank only adds HfO₂ to HfO₂, which should shift nothing, yet its vacuum step lies 0.41 ± 0.05 V from that of the stack with no layer, for an unknown cause. So the zero of these shifts is unsure by about that much, and those from the blank were mostly more negative than the measured ones.", "threshold_shift_of_all_cells_V": {"mean": 0.024, "standard_error": 0.073, "cells": 128, "mean_from_the_stack_with_no_layer": 0.434}, "r2SCAN": {"vacuum_step_hafnia_less_silica_eV": -1.47, "slab_gap_eV": 3.999, "highest_filled_state_shares": {"O": 0.95, "Si": 0.0, "Hf": 0.05, "Ta": 0.0, "Al": 0.0}, "lowest_empty_state_shares": {"O": 0.36, "Si": 0.0, "Hf": 0.06, "Ta": 0.56, "Al": 0.01}, "threshold_shift_V": 0.131, "largest_force_left_eV_per_angstrom": 0.092, "dopants": {"Al": {"effective_coordination_number": 4.07, "oxygen_bond_angstrom": 1.775, "share_of_its_oxygens_on_Si": 0.32, "share_of_its_oxygens_on_Hf": 0.45}, "Ta": {"effective_coordination_number": 5.05, "oxygen_bond_angstrom": 1.932, "share_of_its_oxygens_on_Si": 0.09, "share_of_its_oxygens_on_Hf": 0.43}}, "Si_O_Si_bridges": 43, "oxygens_on_one_Si": 10, "O_O_bonds": 0}, "structure_from_the_learned_potentials": {"cell_angstrom": [10.5, 10.5, 30.0], "elements": "O O O O O O O O O O Si O O Si O Si O Si Si Si O O Si O Si Si O O O O O O O O O Si Si Si Si O O O O Si Si Si Si O O O O O O Si O Si Si Si O Si Si O O O Si O O O O O O O Hf O O Hf O O O Hf Hf O Hf O Hf Hf Hf Hf O Hf O O Hf O O O Hf Hf Hf O O O O O O O O O O O O Hf Hf O Hf Hf O O O Hf O O Hf O O O O O Hf O O O O O O Hf O O Hf O O O O Hf Ta Al O O O Al Al O O O O O O O Ta O Ta O Ta O O O O O O O O O Ta Al Ta O Al O O Al", "tags": "000000101001100110010111001110000001011111110011010100101011101010111111111211222211112211212122112222211112221211221211111121212122122122112222111111111111111111111111111111111111", "positions_angstrom": [[5.554, 1.892, 6.061], [6.562, 4.452, 5.553], [10.26, 9.547, 7.498], [0.335, 1.472, 8.617], [4.855, 10.169, 7.425], [3.696, 0.195, 5.085], [9.115, 2.307, 11.335], [0.95, 10.071, 5.171], [8.536, 6.101, 15.731], [6.982, 8.707, 7.526], [5.445, 3.518, 6.355], [1.784, 9.889, 14.159], [2.952, 4.107, 15.122], [2.313, 3.588, 5.989], [0.058, 5.784, 7.764], [4.06, 7.065, 9.779], [1.125, 5.067, 10.054], [0.138, 5.9, 6.149], [1.889, 1.726, 8.221], [6.124, 8.626, 11.172], [4.656, 7.613, 8.33], [0.037, 7.53, 9.59], [10.342, 3.24, 15.459], [7.801, 3.458, 9.328], [2.177, 0.62, 5.545], [10.296, 10.442, 8.827], [7.144, 3.936, 11.804], [3.941, 0.994, 11.698], [9.966, 0.406, 12.983], [8.821, 9.131, 5.468], [3.919, 3.954, 5.897], [5.776, 3.847, 7.945], [0.394, 7.495, 5.8], [2.238, 0.575, 7.153], [6.264, 9.827, 5.285], [5.569, 0.939, 12.003], [7.304, 8.705, 5.913], [2.706, 1.777, 11.0], [10.416, 5.937, 9.397], [0.287, 4.042, 16.795], [9.417, 0.062, 10.214], [6.608, 5.68, 10.039], [1.029, 8.352, 11.829], [2.544, 4.879, 10.814], [7.601, 5.665, 5.995], [6.919, 4.729, 8.749], [10.06, 1.0, 11.479], [5.975, 9.858, 12.229], [7.612, 5.646, 7.617], [2.518, 5.657, 12.242], [9.173, 5.46, 5.548], [1.184, 1.353, 11.415], [2.057, 3.175, 7.536], [10.387, 9.056, 5.956], [1.167, 9.817, 9.539], [5.102, 0.3, 5.941], [7.775, 6.034, 11.242], [5.566, 8.991, 8.291], [3.757, 5.472, 9.886], [1.231, 8.389, 10.217], [7.652, 2.759, 10.785], [7.103, 7.134, 5.458], [7.419, 7.662, 11.36], [1.957, 2.213, 5.122], [8.48, 5.149, 14.311], [1.336, 4.87, 5.639], [2.614, 7.731, 9.848], [8.228, 5.889, 12.897], [2.851, 3.365, 11.26], [9.108, 5.643, 10.343], [2.919, 1.579, 9.421], [6.521, 1.575, 10.808], [6.53, 0.779, 20.726], [10.29, 3.971, 19.816], [8.377, 7.171, 21.319], [1.284, 7.304, 23.383], [4.824, 7.056, 21.286], [8.29, 9.954, 20.493], [8.284, 5.939, 24.859], [10.034, 4.639, 24.488], [4.786, 2.055, 23.386], [4.786, 5.936, 24.855], [9.95, 5.871, 20.586], [4.749, 9.879, 21.06], [8.273, 3.423, 19.45], [3.049, 5.979, 20.73], [6.532, 9.888, 24.485], [6.537, 4.643, 24.486], [9.177, 1.669, 18.852], [4.907, 8.597, 19.565], [6.532, 8.415, 23.093], [8.381, 1.843, 21.247], [1.283, 2.053, 23.387], [2.706, 4.058, 20.24], [1.283, 8.744, 24.908], [8.282, 0.686, 24.862], [1.235, 8.254, 19.194], [10.046, 0.663, 20.577], [10.032, 9.89, 24.486], [3.035, 3.165, 23.101], [10.034, 3.165, 23.1], [8.281, 8.745, 24.905], [4.787, 3.496, 24.912], [9.027, 2.257, 15.841], [1.243, 6.824, 21.289], [7.283, 4.02, 14.615], [4.503, 1.883, 21.134], [4.78, 0.686, 24.858], [10.034, 8.415, 23.096], [3.034, 8.416, 23.096], [5.299, 2.776, 15.803], [8.283, 7.303, 23.381], [4.475, 3.198, 19.538], [6.079, 10.354, 18.942], [4.783, 7.304, 23.381], [3.035, 4.639, 24.488], [1.281, 1.659, 21.146], [1.285, 5.935, 24.856], [1.192, 9.571, 20.842], [6.685, 5.967, 20.769], [1.857, 2.094, 17.713], [4.595, 1.886, 18.011], [1.338, 4.068, 18.489], [8.184, 5.613, 18.986], [8.285, 3.496, 24.912], [1.212, 6.006, 19.01], [10.031, 5.887, 22.9], [3.169, 7.575, 19.47], [8.284, 2.053, 23.388], [2.978, 10.321, 18.942], [1.283, 3.493, 24.915], [3.026, 0.638, 22.901], [5.178, 4.996, 19.903], [3.034, 5.888, 22.901], [10.03, 0.637, 22.902], [2.816, 0.297, 20.908], [4.783, 8.744, 24.909], [6.531, 0.638, 22.901], [9.093, 0.46, 17.181], [1.726, 8.712, 17.28], [1.281, 0.685, 24.86], [6.536, 5.888, 22.898], [6.537, 3.166, 23.098], [3.032, 9.891, 24.486], [5.526, 7.937, 15.792], [7.598, 5.604, 17.294], [0.267, 0.259, 16.06], [0.212, 10.308, 18.636], [6.693, 7.711, 19.564], [6.165, 3.597, 13.237], [8.297, 8.321, 19.948], [7.084, 1.092, 16.818], [5.849, 1.894, 13.27], [9.818, 7.678, 19.386], [6.469, 2.549, 19.736], [9.861, 4.329, 14.34], [6.019, 9.43, 9.756], [3.424, 4.103, 17.778], [3.54, 2.766, 16.427], [4.284, 6.984, 14.796], [5.339, 0.252, 17.134], [3.394, 0.683, 16.262], [1.012, 8.28, 13.69], [9.838, 8.263, 14.403], [1.807, 6.801, 14.413], [8.526, 9.078, 16.867], [8.151, 4.594, 21.143], [6.221, 6.622, 16.974], [4.841, 7.612, 11.103], [7.006, 7.92, 14.707], [0.975, 2.336, 14.733], [4.89, 4.766, 13.303], [1.831, 0.088, 17.325], [0.584, 0.695, 14.306], [3.34, 5.533, 13.963], [5.548, 9.889, 15.473], [8.546, 7.971, 15.505], [4.806, 8.842, 17.497], [7.478, 3.847, 17.426], [7.172, 2.768, 16.053]]}, "structure_after_r2SCAN": {"cell_angstrom": [10.5, 10.5, 30.0], "elements": "O O O O O O O O O O Si O O Si O Si O Si Si Si O O Si O Si Si O O O O O O O O O Si Si Si Si O O O O Si Si Si Si O O O O O O Si O Si Si Si O Si Si O O O Si O O O O O O O Hf O O Hf O O O Hf Hf O Hf O Hf Hf Hf Hf O Hf O O Hf O O O Hf Hf Hf O O O O O O O O O O O O Hf Hf O Hf Hf O O O Hf O O Hf O O O O O Hf O O O O O O Hf O O Hf O O O O Hf Ta Al O O O Al Al O O O O O O O Ta O Ta O Ta O O O O O O O O O Ta Al Ta O Al O O Al", "tags": "000000101001100110010111001110000001011111110011010100101011101010111111111211222211112211212122112222211112221211221211111121212122122122112222111111111111111111111111111111111111", "positions_angstrom": [[5.554, 1.892, 6.061], [6.562, 4.452, 5.553], [10.26, 9.547, 7.498], [0.335, 1.472, 8.617], [4.855, 10.169, 7.425], [3.696, 0.195, 5.085], [9.063, 2.335, 11.29], [0.95, 10.071, 5.171], [8.212, 6.302, 15.564], [6.982, 8.707, 7.526], [5.445, 3.518, 6.355], [1.609, 10.064, 14.18], [2.662, 4.331, 14.934], [2.313, 3.588, 5.989], [0.058, 5.784, 7.764], [4.092, 7.089, 9.802], [1.082, 4.974, 9.969], [0.138, 5.9, 6.149], [1.889, 1.726, 8.221], [6.117, 8.731, 11.135], [4.656, 7.613, 8.33], [0.158, 7.519, 9.569], [10.029, 3.44, 15.243], [7.782, 3.474, 9.344], [2.177, 0.62, 5.545], [10.296, 10.442, 8.827], [7.007, 3.876, 11.792], [3.864, 1.012, 11.721], [9.819, 0.388, 12.888], [8.821, 9.131, 5.468], [3.919, 3.954, 5.897], [5.776, 3.847, 7.945], [0.394, 7.495, 5.8], [2.238, 0.575, 7.153], [6.264, 9.827, 5.285], [5.495, 0.975, 12.006], [7.304, 8.705, 5.913], [2.645, 1.807, 11.017], [10.43, 5.946, 9.371], [-0.029, 4.257, 16.565], [9.368, 0.065, 10.163], [6.603, 5.733, 10.009], [0.956, 8.454, 11.84], [2.486, 4.886, 10.753], [7.601, 5.665, 5.995], [6.919, 4.729, 8.749], [9.983, 1.021, 11.41], [5.91, 9.9, 12.236], [7.612, 5.646, 7.617], [2.311, 5.785, 12.103], [9.173, 5.46, 5.548], [1.115, 1.388, 11.428], [2.057, 3.175, 7.536], [10.387, 9.056, 5.956], [1.165, 9.849, 9.552], [5.102, 0.3, 5.941], [7.766, 6.28, 11.086], [5.566, 8.991, 8.291], [3.715, 5.507, 9.873], [1.268, 8.433, 10.25], [7.574, 2.761, 10.793], [7.103, 7.134, 5.458], [7.518, 7.905, 11.12], [1.957, 2.213, 5.122], [8.173, 5.345, 14.156], [1.336, 4.87, 5.639], [2.707, 7.859, 9.98], [7.922, 6.065, 12.738], [2.806, 3.4, 11.277], [9.103, 5.746, 10.308], [2.89, 1.606, 9.445], [6.466, 1.549, 10.796], [6.138, 1.055, 20.447], [9.896, 4.266, 19.579], [7.972, 7.496, 21.022], [0.883, 7.63, 23.093], [4.431, 7.386, 20.998], [7.913, 10.239, 20.181], [7.882, 6.265, 24.569], [9.633, 4.965, 24.198], [4.385, 2.381, 23.096], [4.385, 6.262, 24.565], [9.546, 6.162, 20.336], [4.364, 10.17, 20.796], [7.898, 3.692, 19.232], [2.678, 6.256, 20.448], [6.131, 10.214, 24.195], [6.136, 4.969, 24.196], [8.838, 1.952, 18.608], [4.496, 8.893, 19.28], [6.131, 8.741, 22.803], [7.995, 2.136, 20.969], [0.882, 2.379, 23.097], [2.32, 4.327, 20.008], [0.882, 9.07, 24.618], [7.881, 1.012, 24.572], [0.856, 8.497, 18.972], [9.675, 0.938, 20.324], [9.631, 10.216, 24.196], [2.634, 3.491, 22.811], [9.633, 3.491, 22.81], [7.88, 9.071, 24.615], [4.386, 3.822, 24.622], [8.707, 2.484, 15.639], [0.86, 7.152, 20.994], [6.974, 4.245, 14.494], [4.111, 2.178, 20.872], [4.379, 1.012, 24.568], [9.633, 8.741, 22.806], [2.633, 8.742, 22.806], [4.966, 2.946, 15.621], [7.882, 7.629, 23.09], [4.101, 3.492, 19.291], [5.687, 10.63, 18.678], [4.382, 7.63, 23.091], [2.634, 4.965, 24.198], [0.895, 1.963, 20.852], [0.884, 6.261, 24.566], [0.83, 9.864, 20.605], [6.292, 6.281, 20.487], [1.533, 2.321, 17.527], [4.22, 2.119, 17.816], [0.969, 4.316, 18.282], [7.759, 5.895, 18.748], [7.884, 3.822, 24.622], [0.848, 6.256, 18.763], [9.63, 6.213, 22.61], [2.792, 7.82, 19.165], [7.883, 2.379, 23.098], [2.654, 10.496, 18.694], [0.882, 3.819, 24.625], [2.625, 0.964, 22.611], [4.749, 5.306, 19.677], [2.633, 6.214, 22.611], [9.628, 0.963, 22.612], [2.44, 0.6, 20.637], [4.382, 9.07, 24.619], [6.13, 0.964, 22.611], [8.759, 0.709, 16.983], [1.341, 8.936, 17.042], [0.88, 1.011, 24.57], [6.134, 6.214, 22.608], [6.136, 3.492, 22.808], [2.631, 10.217, 24.196], [5.256, 8.23, 15.478], [7.189, 5.833, 17.062], [-0.075, 0.502, 15.873], [-0.116, 10.579, 18.411], [6.292, 8.011, 19.26], [5.926, 3.676, 13.123], [7.904, 8.61, 19.606], [6.766, 1.323, 16.608], [5.734, 1.955, 13.26], [9.438, 7.936, 19.114], [6.082, 2.84, 19.501], [9.553, 4.532, 14.129], [5.913, 9.531, 9.742], [3.068, 4.362, 17.561], [3.183, 2.996, 16.234], [4.115, 7.311, 14.339], [4.992, 0.528, 16.852], [3.047, 0.937, 16.025], [0.836, 8.451, 13.696], [9.641, 8.384, 14.355], [1.622, 6.951, 14.377], [8.208, 9.295, 16.75], [7.754, 4.9, 20.902], [5.84, 6.85, 16.661], [4.95, 7.582, 11.106], [6.81, 8.23, 14.51], [0.684, 2.541, 14.539], [4.654, 4.85, 13.162], [1.5, 0.303, 17.099], [0.394, 0.865, 14.17], [3.154, 5.732, 13.783], [5.225, 10.18, 15.178], [8.295, 8.18, 15.396], [4.49, 9.11, 17.185], [7.114, 4.079, 17.225], [6.846, 2.98, 15.866]]}, "run_times": ["melt and quench of 2 cells with the learned potential PET-MAD, 64 runs (180 atoms): 3,320 to 6,117 s each on 4 vCPUs (AMD EPYC, Intel Xeon).", "r²SCAN relaxation, 128 runs (180 atoms): 128 to 906 s each on 16 vCPUs (AMD EPYC, Intel Xeon).", "HSE06 single point, 4 runs (180 atoms): 454 to 671 s each on 16 vCPUs (AMD EPYC)."]}